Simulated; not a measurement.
{"formula": "HfCl4", "space_group": "C2/c", "property": "spin–orbit splittings at the band edges", "method": {"name": "r²SCAN with spin–orbit coupling", "program": "dft", "known_error": "In our tests on 11 semiconductors with no atom heavier than tellurium, r²SCAN's split-off energies were typically 5% under the measured ones (in Carrier and Wei, arXiv:cond-mat/0403409), while its gaps are usually too narrow, and its spin splittings have had only one test against measurement (Sakano et al., arXiv:1205.3005)."}, "notes": ["The bands, and so the gap, were made self-consistent with spin–orbit coupling, with no atom moved.", "The crystal has an inversion, which with time reversal keeps every level twofold, so no band's spins are split.", "Coordinates of k are in the reciprocal axes of the conventional cell.", "The remaining notes are on the crystal's structure and ground state.", "The gap of a halide in r²SCAN+rVV10 is typically 25 to 35% too narrow, by our tests."], "values": {"r²SCAN_gap_without_the_coupling_eV": 4.19, "r²SCAN_gap_with_the_coupling_eV": 4.16, "valence_top_at": "zone-boundary point k = (0, 1, 0)", "conduction_bottom_at": "near k = (0.08, 0.96, −0.5)", "valence_spin_splitting_meV": 0, "valence_spin_splitting_coefficient_α_eV_Å": 0, "conduction_spin_splitting_meV": 0, "conduction_spin_splitting_coefficient_α_eV_Å": 0}, "structure": {"cell": {"a": 7.139, "b": 14.648, "c": 6.161, "beta": 123.63}, "sites": [["Hf", "4e", 0, 0.0822, 0.25], ["Cl", "8f", 0.2303, 0.0545, 0.7264], ["Cl", "8f", 0.2519, 0.1826, 0.2562]], "relaxed_in": "r²SCAN+rVV10", "starting_structure": "a calculated one from the Alexandria database"}, "ground_state": {"method": "r²SCAN+rVV10", "program": "dft", "energy_above_hull_meV_per_atom": 0, "magnetic_order": "none"}, "notes_on_the_results": {"notes": ["Without the coupling, neither edge is a threefold level that lies clear of the other bands, so no split-off energy is given."]}, "run_times": {"this_property": ["r²SCAN single point, 2 runs (10 atoms): 17 s (40 k-points) and 18 s (144 k-points) on 4 vCPUs (Intel Xeon).", "r²SCAN single point with band energies (10 atoms, 40 k-points, bands at 79 k-points): 22 s on 16 vCPUs (Intel Xeon).", "r²SCAN single point with band energies, 3 runs (10 atoms, 40 k-points): from 12 s (bands at 10 k-points) to 21 s (bands at 30 k-points) on 4 vCPUs (Intel Xeon), summing to 45 s.", "r²SCAN+SOC single point with band energies (10 atoms, 40 k-points, with a search for the band edges over many further k-points): 12 s on 16 vCPUs (Intel Xeon).", "Together these used 14 vCPU-minutes."]}}